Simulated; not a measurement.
{"formula": "Mg3NpN4", "space_group": "I4/mmm", "property": "magnetic ground state among collinear orders", "method": {"name": "r²SCAN", "program": "dft", "known_error": "On compounds of Ce, Yb and the actinides in our tests, it told rightly whether a magnet has a net moment or is an antiferromagnet in 29 of 41, and gave moments to 30 of 43 that have no magnetic order."}, "notes": ["The moments are spins alone, and a site's is that within a sphere whose radius is about 0.4 of its atom's shortest bond.", "A label such as N2 counts that element's sites, in the structure's order.", "The values with spin–orbit coupling rest on a further run, with no atom moved and the spins started along c. All the others leave it out. A small change in an actinide's spin doesn't show that the coupling matters little.", "A partly filled 5f shell has several states in r²SCAN, and a calculation can end in one that is up to 0.1 eV per atom above the lowest, with another gap and another ranking of the magnetic orders.", "The moments on neptunium are the spins alone, without the orbital moment, which opposes the spin and is usually as large or larger. The real moments on neptunium, and their order, may be quite different, or they may vanish.", "The fillings of the 5f orbitals in these states weren't compared, so some of the difference between them may not be a coupling of the spins.", "r²SCAN puts the filled 5f levels of neptunium too high and the empty ones too low, so the real gap may be much wider than r²SCAN's.", "With spin–orbit coupling a gap in r²SCAN is usually too narrow, so it needn't be nearer the real one than the gap without."], "caution": "Some of these results are doubtful; see the notes after them.", "structure": {"cell": {"a": 4.54, "c": 8.716}, "sites": [["Mg", "2a", 0, 0, 0], ["Mg", "4d", 0, 0.5, 0.25], ["Np", "2b", 0, 0, 0.5], ["N", "4c", 0, 0.5, 0], ["N", "4e", 0, 0, 0.2695]], "relaxed_in": "r²SCAN", "starting_structure": "a guess, made by putting other elements into another crystal's structure, and relaxing or resizing it with learned potentials"}, "values": {"magnetic_order": "antiferromagnetic", "kind_of_order_is_decided_in_this_method": true, "net_moment_μB_per_formula_unit": 0.0, "site_moments_μB": {"Np": [1.05, -1.05], "N2": [0.05, -0.05]}, "with_spin_orbit": {"sizes_of_spin_moments_μB": {"Np": 0.99}}, "without_it_on_the_same_k_points": {"sizes_of_spin_moments_μB": {"Np": 1.05}}, "list_of_orders": [{"order": "the ground state's order (spins opposed in all of the Np–Np pairs at 4.54 Å and half at 5.41 Å)", "energy_meV_per_magnetic_atom": -24}, {"order": "spins opposed in half of the Np–Np pairs at 4.54 Å and half at 5.41 Å", "energy_meV_per_magnetic_atom": -11.5}, {"order": "parallel spins", "energy_meV_per_magnetic_atom": 0}, {"order": "spins opposed in none of the Np–Np pairs at 4.54 Å and all at 5.41 Å", "energy_meV_per_magnetic_atom": 2.5}]}, "ground_state": {"method": "r²SCAN", "program": "dft", "energy_above_hull_meV_per_atom": 0}, "notes_on_the_results": {"notes": ["By their coarse meshes of k-points, the list's energies can be several meV off.", "Spins are opposed in all of the Np–Np pairs at 4.54 Å and in half at 5.41 Å. The spins form alternating (110) layers, 3.2 Å apart. The pairs that N bridges at over 140° are Np–N–Np at 4.54 Å (180°), all opposed.", "This is the lowest state found from five collinear starts. The list's distances and energies, per Np, are from rougher runs with fewer k-points, on the structure relaxed from parallel spins. With the two compared states relaxed and with the full k-points, this state lies 24 meV per Np below parallel spins. The list leaves out the state without moments, which lies at +608."]}}